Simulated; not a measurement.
{"subject": "A step of wet etching: the Si–Si bond of SiF₃–SiF₃, attacked in water by water, with 3 further water molecules", "context": "The cluster is a free molecule that stands for one site of silicon, with no lattice to hold it. The etchant is met in rinses and every aqueous bath. Clusters and etchants are crossed systematically, so this needn't be a workable etch, and one step's rate isn't a film's etch rate.", "cluster_smiles": "F[Si:1](F)(F)[Si:2](F)(F)F", "etchant_smiles": "[OH2:3]", "numbered_atoms": "1 is the centre, 2 leaves it, and 3 or an atom like it attacks. Protons on N, O, S and halogens are free to move, so the names are of the starting forms.", "total_charge": 0, "method": {"search": "A learned potential (OrbMol-v2), with a correction for the solvent that we fitted to DFT, searched at random for the complexes, intermediates and saddles, with protons passing directly or by way of the other molecules. It kept only paths on which the named etchant breaks the named bond, though a water may bind the centre too, and which leave the cluster's other bonds whole. So an attack by another of the molecules, on another bond or on a capping group may be faster. Most of that search ran on a quicker network that we taught to copy the potential, which then refined the lowest. All structures are closed shells, so no path by way of radicals, or of the solid's own electrons and holes, was searched.", "structures_and_vibrations": "B3LYP-D4 in PySCF, in a C-PCM continuum of water with SMD's radii (but at least 2 Å for metals), then converged the lowest candidates, followed each saddle downhill to both its ends by relaxations in short steps, and gave the vibrations, by differences of its forces. Its basis is def2-SVP on H to F, and def2-TZVP on heavier atoms without the main groups' f functions, with diffuse functions on N, chalcogens and halogens. Every structure, vibration and energy here is from DFT or beyond. ", "energies": "Final energies are single points by PySCF, in the def2-TZVPD basis with density fitting, in SMD's continuum of water at 25 °C, with SMD18's radii for Br and I and at least 2 Å for each metal. Elements past Kr have def2's scalar-relativistic core potentials, and there is no other relativity, no spin–orbit coupling and no counterpoise correction. The second continuum is C-PCM, with 1.2 times the van der Waals radii (1.32 Å for H, and at least 2.4 Å for metals) and no surface tensions. The values in a vacuum are on the same structures. There most ions with two or more negative charges don't bind their last electrons, which only the basis holds in. CCSD(T) is a composite estimate of its basis limit in a vacuum, with ωB97M-V's solvation energy added: Hartree–Fock in quadruple zeta, MP2's correlation extrapolated from triple and quadruple zeta (both by PySCF), and Psi4's DLPNO-CCSD(T) less its local MP2 in triple zeta, with its normal cut-offs, but for a tight one on pairs and looser ones on triples. The bases are jun-cc-pV(n+d)Z for H, B to F and Al to Cl, cc-pwCVnZ for the d block, and aug-cc-pwCVnZ less its highest diffuse shell for the heavier p block, with core potentials from Cu on. The d block's outer cores and the heavier p block's d shells are correlated, and other cores are frozen. On 14 small reactions of ours, the local approximation was 0.014 eV (0.6% of their mean size) from canonical CCSD(T) on average, and at most 0.04 eV (3%), and bound every complex a little too weakly.", "charges_and_bond_orders": "Charges, Wiberg's bond orders (both in intrinsic atomic orbitals) and frontier levels are ωB97M-V's in SMD. Atoms are numbered by their lines in that point's own structure, and angles are in degrees.", "free_energies": "A free energy adds to each method's energy the zero-point and thermal terms of a rigid rotor and harmonic oscillator, with Grimme's free-rotor entropy for soft modes, at 1 mol/L. Each state is the lowest arrangement that was found for it, with no symmetry number or entropy of conformers, so values are for one bond. Changes of conformer and of hydrogen bonds, the moves of protons away from an intermediate's centre or within the reactants' and products' complexes, and a metal's uptake of water are all taken to be fast.", "barriers_and_rates": "The barrier is the largest rise in free energy along the path, from the separate reactants, their complex, or any intermediate that is reached before that rise's top. B3LYP-D4, with estimated thermal terms, judges which minima off the path are so reached. But where such a minimum seemed deep enough to raise the barrier, and its way in lay within about 30 kJ/mol of that top, ωB97M-V at 25 °C settles it for all methods. Every method's barrier is along the path that is lowest by ωB97M-V, which needn't be its own lowest. Rates are Eyring's, with no tunnelling or recrossing. The continuum is that of pure water at 25 °C at every temperature, which is a rough stand-in for a hot or concentrated bath, and its own entropy is counted in the energy. Bringing molecules together costs a gas's entropy here, so a barrier from the separate reactants probably grows too fast with temperature, by roughly 15 kJ/mol in 100 K, and these rates give no reliable activation energy."}, "known_errors": "These calculations missed their check against measurements, in every method. On 31 measured rates of molecules in water, ωB97M-V's barriers are 13 kJ/mol (17%) off on average, which is over a hundredfold in rate. It orders 49 of 53 clearly different pairs of molecules' rates rightly, but its differences are about as far off as the measured ones are large. Against 19 etch rates of Si, Ge and their compounds, each taken as one site's barrier, it's 27 kJ/mol (30%) off, and orders only 16 of 21 clear pairs rightly, so it doesn't predict selectivities. Its 22 activation energies are 30 kJ/mol (51%) too low on average. No molecule tested an oxidation, fluoride's attack on Si, or any bond of Si or Ge but Si–O, and nothing tested HfO₂, ZrO₂, a low-k film or any III–V compound but AlN. For Si–Si and Si–H bonds, ωB97M-V's barriers are 4 kJ/mol (5%) off on average against five etch rates of silicon, in baths with no oxidant. In our own tests, three new searches in place of the one, with an earlier and less thorough way of following them up, moved 102 barriers by 4 kJ/mol (6%) on average, 13 of them by over 10, and by at most 26. Converging and vibrating the structures again in a triple-zeta basis on every atom moved 21 smaller cases' barriers by 1.2 kJ/mol (1.4%) on average, and by at most 4. The forces leave out the grid's response. Adding it, on a finer grid, moved 34 structures' free energies by 0.3 kJ/mol on average (0.4% of a typical barrier), and by at most 3.", "separate_reactants": {"about": "The zero of every level is the cluster alone at 1 mol/L, and the etchant together with its waters at 13.8 mol/L, which is pure water's 55.3 shared among such clusters, each in the continuum.", "cluster": {"centre": "Si2", "centre's_charge": 1.69, "centre's_neighbours": [{"atoms": "Si2–Si5", "group": "Si(F)(F)(F), which leaves", "length_ang": 2.329, "bond_order": 0.83, "charge": 1.69}, {"atoms": "Si2–F1", "group": "F", "length_ang": 1.587, "bond_order": 0.66, "charge": -0.56, "hydrogen_bonds_accepted": 0, "angle_from_the_leaving_atom": 111}, {"atoms": "Si2–F3", "group": "F", "length_ang": 1.587, "bond_order": 0.66, "charge": -0.56, "hydrogen_bonds_accepted": 0, "angle_from_the_leaving_atom": 111}, {"atoms": "Si2–F4", "group": "F", "length_ang": 1.587, "bond_order": 0.66, "charge": -0.56, "hydrogen_bonds_accepted": 0, "angle_from_the_leaving_atom": 111}], "highest_filled_eV": -12.473, "lowest_empty_eV": 0.838, "imaginary_modes_counted_as_real_per_cm": ["28i"]}, "etchant_with_its_waters": {"molecules": "4 H₂O", "highest_filled_eV": -11.552}}, "mechanism": "associative: the centre takes a new group, and the bond breaks afterwards", "lowest_path_found": [{"point": "the reactants' complex", "molecules": "Si₂F₆ + 4 H₂O", "free_energy_at_25_C_kJ_per_mol": {"ωB97M-V": -12.5, "PBE0-D3(BJ)": -0.5, "r²SCAN-D4": -8.9, "LC-ωPBE-D3(BJ)": -4.2, "ωB97M-V in C-PCM": -10.3}, "energy_without_thermal_terms_by_ωB97M-V_kJ_per_mol": -60.4, "centre": "Si2", "centre's_charge": 1.62, "centre's_neighbours": [{"atoms": "Si2–Si5", "group": "Si(F)(F)(F), which leaves", "length_ang": 2.292, "bond_order": 0.84, "charge": 1.62}, {"atoms": "Si2–F1", "group": "F", "length_ang": 1.616, "bond_order": 0.6, "charge": -0.59, "hydrogen_bonds_accepted": 0, "angle_from_the_leaving_atom": 107}, {"atoms": "Si2–F3", "group": "F", "length_ang": 1.605, "bond_order": 0.62, "charge": -0.58, "hydrogen_bonds_accepted": 0, "angle_from_the_leaving_atom": 115}, {"atoms": "Si2–F4", "group": "F", "length_ang": 1.598, "bond_order": 0.64, "charge": -0.57, "hydrogen_bonds_accepted": 0, "angle_from_the_leaving_atom": 122}]}, {"point": "saddle 1", "what": "Between the two ends of its descents, Si2–O9 forms and Si2–O11 forms.", "unstable_mode_per_cm": "113i", "that_mode_mostly_changes": ["Si2–O11"], "free_energy_at_25_C_kJ_per_mol": {"ωB97M-V": -8.4, "PBE0-D3(BJ)": 3.6, "r²SCAN-D4": -4.3, "LC-ωPBE-D3(BJ)": -1.4, "ωB97M-V in C-PCM": -4.0}, "energy_without_thermal_terms_by_ωB97M-V_kJ_per_mol": -49.0, "centre": "Si2", "centre's_charge": 1.61, "centre's_neighbours": [{"atoms": "Si2–Si5", "group": "Si(F)(F)(F), which leaves", "length_ang": 2.296, "bond_order": 0.84, "charge": 1.62}, {"atoms": "Si2–F1", "group": "F", "length_ang": 1.626, "bond_order": 0.59, "charge": -0.6, "hydrogen_bonds_accepted": 0, "angle_from_the_leaving_atom": 104}, {"atoms": "Si2–F3", "group": "F", "length_ang": 1.602, "bond_order": 0.64, "charge": -0.57, "hydrogen_bonds_accepted": 0, "angle_from_the_leaving_atom": 124}, {"atoms": "Si2–F4", "group": "F", "length_ang": 1.611, "bond_order": 0.61, "charge": -0.57, "hydrogen_bonds_accepted": 1, "angle_from_the_leaving_atom": 115}, {"atoms": "Si2–O9", "group": "OH₂", "length_ang": 2.893, "bond_order": 0.05, "charge": -0.75, "hydrogen_bonds_accepted": 0, "angle_from_the_leaving_atom": 60}, {"atoms": "Si2–O11", "group": "OH₂", "length_ang": 2.307, "bond_order": 0.2, "charge": -0.75, "hydrogen_bonds_accepted": 0, "angle_from_the_leaving_atom": 73}], "other_imaginary_modes_counted_as_real_per_cm": ["16i"]}, {"point": "intermediate 1", "what": "an adduct", "molecules": "Si₂H₄O₂F₆ + 2 H₂O", "free_energy_at_25_C_kJ_per_mol": {"ωB97M-V": -33.2, "PBE0-D3(BJ)": -22.8, "r²SCAN-D4": -29.6, "LC-ωPBE-D3(BJ)": -31.7, "ωB97M-V in C-PCM": -21.7}, "energy_without_thermal_terms_by_ωB97M-V_kJ_per_mol": -92.5, "centre": "Si2", "centre's_charge": 1.61, "centre's_neighbours": [{"atoms": "Si2–Si5", "group": "Si(F)(F)(F), which leaves", "length_ang": 2.364, "bond_order": 0.77, "charge": 1.52}, {"atoms": "Si2–F1", "group": "F", "length_ang": 1.683, "bond_order": 0.5, "charge": -0.64, "hydrogen_bonds_accepted": 0, "angle_from_the_leaving_atom": 93}, {"atoms": "Si2–F3", "group": "F", "length_ang": 1.675, "bond_order": 0.51, "charge": -0.63, "hydrogen_bonds_accepted": 0, "angle_from_the_leaving_atom": 93}, {"atoms": "Si2–F4", "group": "F", "length_ang": 1.671, "bond_order": 0.52, "charge": -0.63, "hydrogen_bonds_accepted": 0, "angle_from_the_leaving_atom": 95}, {"atoms": "Si2–O10", "group": "OH₂", "length_ang": 1.854, "bond_order": 0.43, "charge": -0.69, "hydrogen_bonds_accepted": 0, "angle_from_the_leaving_atom": 174}, {"atoms": "Si2–O11", "group": "OH₂", "length_ang": 1.938, "bond_order": 0.36, "charge": -0.69, "hydrogen_bonds_accepted": 0, "angle_from_the_leaving_atom": 86}]}, {"point": "saddle 2", "what": "Between the two ends of its descents, Si2–O11 breaks and H16 moves from O10 to O12.", "unstable_mode_per_cm": "70i", "that_mode_mostly_changes": ["Si2–O11"], "free_energy_at_25_C_kJ_per_mol": {"ωB97M-V": -13.6, "PBE0-D3(BJ)": -5.0, "r²SCAN-D4": -13.5, "LC-ωPBE-D3(BJ)": -11.2, "ωB97M-V in C-PCM": 0.1}, "energy_without_thermal_terms_by_ωB97M-V_kJ_per_mol": -67.2, "centre": "Si2", "centre's_charge": 1.61, "centre's_neighbours": [{"atoms": "Si2–Si5", "group": "Si(F)(F)(F), which leaves", "length_ang": 2.335, "bond_order": 0.8, "charge": 1.54}, {"atoms": "Si2–F1", "group": "F", "length_ang": 1.699, "bond_order": 0.49, "charge": -0.64, "hydrogen_bonds_accepted": 0, "angle_from_the_leaving_atom": 89}, {"atoms": "Si2–F3", "group": "F", "length_ang": 1.691, "bond_order": 0.49, "charge": -0.64, "hydrogen_bonds_accepted": 0, "angle_from_the_leaving_atom": 88}, {"atoms": "Si2–F4", "group": "F", "length_ang": 1.645, "bond_order": 0.56, "charge": -0.61, "hydrogen_bonds_accepted": 0, "angle_from_the_leaving_atom": 106}, {"atoms": "Si2–O10", "group": "OH", "length_ang": 1.718, "bond_order": 0.61, "charge": -0.81, "hydrogen_bonds_accepted": 1, "angle_from_the_leaving_atom": 150}, {"atoms": "Si2–O11", "group": "OH₂", "length_ang": 2.601, "bond_order": 0.11, "charge": -0.75, "hydrogen_bonds_accepted": 0, "angle_from_the_leaving_atom": 68}], "other_changing_bonds": [{"atoms": "O10–H16", "length_ang": 1.366, "bond_order": 0.28}, {"atoms": "O12–H16", "length_ang": 1.088, "bond_order": 0.55}]}, {"point": "intermediate 2", "what": "an adduct", "molecules": "Si₂HOF₆⁻ + H₃O⁺ + 2 H₂O", "free_energy_at_25_C_kJ_per_mol": {"ωB97M-V": -27.7, "PBE0-D3(BJ)": -27.3, "r²SCAN-D4": -31.3, "LC-ωPBE-D3(BJ)": -28.2, "ωB97M-V in C-PCM": -11.6}, "energy_without_thermal_terms_by_ωB97M-V_kJ_per_mol": -84.7, "centre": "Si2", "centre's_charge": 1.64, "centre's_neighbours": [{"atoms": "Si2–Si5", "group": "Si(F)(F)(F), which leaves", "length_ang": 2.342, "bond_order": 0.8, "charge": 1.55}, {"atoms": "Si2–F1", "group": "F", "length_ang": 1.708, "bond_order": 0.48, "charge": -0.64, "hydrogen_bonds_accepted": 0, "angle_from_the_leaving_atom": 86}, {"atoms": "Si2–F3", "group": "F", "length_ang": 1.632, "bond_order": 0.6, "charge": -0.59, "hydrogen_bonds_accepted": 0, "angle_from_the_leaving_atom": 122}, {"atoms": "Si2–F4", "group": "F", "length_ang": 1.71, "bond_order": 0.47, "charge": -0.62, "hydrogen_bonds_accepted": 1, "angle_from_the_leaving_atom": 90}, {"atoms": "Si2–O11", "group": "OH", "length_ang": 1.676, "bond_order": 0.68, "charge": -0.86, "hydrogen_bonds_accepted": 1, "angle_from_the_leaving_atom": 120}]}, {"point": "saddle 3", "what": "Between the two ends of its descents, Si2–Si5 breaks.", "unstable_mode_per_cm": "55i", "that_mode_mostly_changes": ["Si2–Si5"], "free_energy_at_25_C_kJ_per_mol": {"ωB97M-V": 16.5, "PBE0-D3(BJ)": 30.4, "r²SCAN-D4": 28.9, "LC-ωPBE-D3(BJ)": 39.4, "ωB97M-V in C-PCM": 36.4}, "energy_without_thermal_terms_by_ωB97M-V_kJ_per_mol": -35.5, "centre": "Si2", "centre's_charge": 2.03, "centre's_neighbours": [{"atoms": "Si2–Si5", "group": "Si(F)(F)(F), which leaves", "length_ang": 3.264, "bond_order": 0.2, "charge": 1.06}, {"atoms": "Si2–F1", "group": "F", "length_ang": 1.609, "bond_order": 0.61, "charge": -0.59, "hydrogen_bonds_accepted": 0, "angle_from_the_leaving_atom": 172}, {"atoms": "Si2–F3", "group": "F", "length_ang": 1.594, "bond_order": 0.63, "charge": -0.57, "hydrogen_bonds_accepted": 0, "angle_from_the_leaving_atom": 77}, {"atoms": "Si2–F4", "group": "F", "length_ang": 1.597, "bond_order": 0.62, "charge": -0.57, "hydrogen_bonds_accepted": 0, "angle_from_the_leaving_atom": 73}, {"atoms": "Si2–O11", "group": "OH", "length_ang": 1.593, "bond_order": 0.83, "charge": -0.91, "hydrogen_bonds_accepted": 0, "angle_from_the_leaving_atom": 85}]}, {"point": "intermediate 3", "what": "an intermediate with the bond broken and a new group on the centre", "molecules": "SiHOF₃ + SiF₃⁻ + H₃O⁺ + 2 H₂O", "free_energy_at_25_C_kJ_per_mol": {"ωB97M-V": 4.6, "PBE0-D3(BJ)": 23.0, "r²SCAN-D4": 17.8, "LC-ωPBE-D3(BJ)": 34.7, "ωB97M-V in C-PCM": 27.6}, "energy_without_thermal_terms_by_ωB97M-V_kJ_per_mol": -49.3, "centre": "Si2", "centre's_charge": 2.12, "centre's_neighbours": [{"atoms": "Si2–Si5", "group": "Si(F)(F)(F), which leaves", "length_ang": 4.527, "bond_order": 0, "charge": 0.97}, {"atoms": "Si2–F1", "group": "F", "length_ang": 1.588, "bond_order": 0.65, "charge": -0.57, "hydrogen_bonds_accepted": 0, "angle_from_the_leaving_atom": 56}, {"atoms": "Si2–F3", "group": "F", "length_ang": 1.591, "bond_order": 0.65, "charge": -0.58, "hydrogen_bonds_accepted": 0, "angle_from_the_leaving_atom": 162}, {"atoms": "Si2–F4", "group": "F", "length_ang": 1.588, "bond_order": 0.65, "charge": -0.57, "hydrogen_bonds_accepted": 0, "angle_from_the_leaving_atom": 81}, {"atoms": "Si2–O10", "group": "OH", "length_ang": 1.583, "bond_order": 0.86, "charge": -0.93, "hydrogen_bonds_accepted": 0, "angle_from_the_leaving_atom": 84}]}, {"point": "saddle 4", "what": "Between the two ends of its descents, H13 moves from O9 to Si5.", "unstable_mode_per_cm": "977i", "that_mode_mostly_changes": ["O9–H13", "Si5–H13"], "free_energy_at_25_C_kJ_per_mol": {"ωB97M-V": -3.4, "PBE0-D3(BJ)": 2.7, "r²SCAN-D4": -4.5, "LC-ωPBE-D3(BJ)": 11.4, "ωB97M-V in C-PCM": 5.1}, "energy_without_thermal_terms_by_ωB97M-V_kJ_per_mol": -37.3, "note": "By ωB97M-V, with the thermal terms, it lies under a neighbouring minimum, and so is no barrier from that side.", "centre": "Si2", "centre's_charge": 2.14, "centre's_neighbours": [{"atoms": "Si2–Si5", "group": "Si(F)(F)(F), which leaves", "length_ang": 4.193, "bond_order": 0, "charge": 1.32}, {"atoms": "Si2–F1", "group": "F", "length_ang": 1.584, "bond_order": 0.67, "charge": -0.56, "hydrogen_bonds_accepted": 0, "angle_from_the_leaving_atom": 127}, {"atoms": "Si2–F3", "group": "F", "length_ang": 1.586, "bond_order": 0.66, "charge": -0.56, "hydrogen_bonds_accepted": 0, "angle_from_the_leaving_atom": 52}, {"atoms": "Si2–F4", "group": "F", "length_ang": 1.581, "bond_order": 0.67, "charge": -0.56, "hydrogen_bonds_accepted": 0, "angle_from_the_leaving_atom": 126}, {"atoms": "Si2–O11", "group": "OH", "length_ang": 1.597, "bond_order": 0.81, "charge": -0.89, "hydrogen_bonds_accepted": 1, "angle_from_the_leaving_atom": 60}], "other_changing_bonds": [{"atoms": "Si5–H13", "length_ang": 1.849, "bond_order": 0.51}, {"atoms": "O9–H13", "length_ang": 1.195, "bond_order": 0.39}]}, {"point": "the products' complex", "molecules": "SiH₂O₂F₃⁻ + SiHF₃ + H₃O⁺ + H₂O", "free_energy_at_25_C_kJ_per_mol": {"ωB97M-V": -125.5, "PBE0-D3(BJ)": -104.3, "r²SCAN-D4": -127.3, "LC-ωPBE-D3(BJ)": -112.6, "ωB97M-V in C-PCM": -109.3}, "energy_without_thermal_terms_by_ωB97M-V_kJ_per_mol": -179.5, "centre": "Si2", "centre's_charge": 2.01, "centre's_neighbours": [{"atoms": "Si2–Si5", "group": "SiH(F)(F)(F), which leaves", "length_ang": 4.017, "bond_order": 0, "charge": 1.86}, {"atoms": "Si2–F1", "group": "F", "length_ang": 1.635, "bond_order": 0.59, "charge": -0.6, "hydrogen_bonds_accepted": 0}, {"atoms": "Si2–F3", "group": "F", "length_ang": 1.73, "bond_order": 0.48, "charge": -0.62, "hydrogen_bonds_accepted": 0}, {"atoms": "Si2–F4", "group": "F", "length_ang": 1.698, "bond_order": 0.49, "charge": -0.62, "hydrogen_bonds_accepted": 1}, {"atoms": "Si2–O10", "group": "OH", "length_ang": 1.685, "bond_order": 0.65, "charge": -0.84, "hydrogen_bonds_accepted": 1}, {"atoms": "Si2–O12", "group": "OH", "length_ang": 1.656, "bond_order": 0.73, "charge": -0.92, "hydrogen_bonds_accepted": 0}]}], "barrier": {"at_25_C_kJ_per_mol": {"ωB97M-V": 49.6, "PBE0-D3(BJ)": 57.7, "r²SCAN-D4": 60.2, "LC-ωPBE-D3(BJ)": 71.1, "ωB97M-V in C-PCM": 58.0}, "range_over_the_methods_kJ_per_mol": 21.5, "that_range_as_percent_of_ωB97M-V's_barrier": 43, "by_ωB97M-V_it_runs": "from intermediate 1 to saddle 3", "its_parts_by_ωB97M-V_kJ_per_mol": {"energy_in_a_vacuum": 42.5, "the_continuum": 14.5, "zero_point_energy": -5.4, "thermal_enthalpy": -0.5, "minus_T_times_entropy": -1.5}, "the_same_rise_by_the_structures'_B3LYP-D4_kJ_per_mol": 45.3}, "rates": [{"celsius": 25, "barrier_by_ωB97M-V_kJ_per_mol": 49.6, "log10_of_the_rate_per_second_in_pure_water": {"ωB97M-V": 4.1, "PBE0-D3(BJ)": 2.7, "r²SCAN-D4": 2.3, "LC-ωPBE-D3(BJ)": 0.3, "ωB97M-V in C-PCM": 2.6}}, {"celsius": 80, "barrier_by_ωB97M-V_kJ_per_mol": 49.9, "log10_of_the_rate_per_second_in_pure_water": {"ωB97M-V": 5.5, "PBE0-D3(BJ)": 4.3, "r²SCAN-D4": 3.9, "LC-ωPBE-D3(BJ)": 2.3, "ωB97M-V in C-PCM": 4.2}}, {"celsius": 160, "barrier_by_ωB97M-V_kJ_per_mol": 50.6, "log10_of_the_rate_per_second_in_pure_water": {"ωB97M-V": 6.9, "PBE0-D3(BJ)": 5.9, "r²SCAN-D4": 5.6, "LC-ωPBE-D3(BJ)": 4.3, "ωB97M-V in C-PCM": 5.6}}], "other_minima": [{"point": "intermediate 4", "what": "an adduct", "molecules": "Si₂H₂OF₆ + 3 H₂O", "free_energy_at_25_C_kJ_per_mol": {"ωB97M-V": -22.6, "PBE0-D3(BJ)": -22.8, "r²SCAN-D4": -27.5, "LC-ωPBE-D3(BJ)": -24.8, "ωB97M-V in C-PCM": -14.8}, "energy_without_thermal_terms_by_ωB97M-V_kJ_per_mol": -71.8, "centre": "Si2", "centre's_charge": 1.64, "centre's_neighbours": [{"atoms": "Si2–Si5", "group": "Si(F)(F)(F), which leaves", "length_ang": 2.339, "bond_order": 0.81, "charge": 1.57}, {"atoms": "Si2–F1", "group": "F", "length_ang": 1.683, "bond_order": 0.5, "charge": -0.64, "hydrogen_bonds_accepted": 0, "angle_from_the_leaving_atom": 92}, {"atoms": "Si2–F3", "group": "F", "length_ang": 1.628, "bond_order": 0.6, "charge": -0.59, "hydrogen_bonds_accepted": 0, "angle_from_the_leaving_atom": 119}, {"atoms": "Si2–F4", "group": "F", "length_ang": 1.696, "bond_order": 0.49, "charge": -0.64, "hydrogen_bonds_accepted": 0, "angle_from_the_leaving_atom": 86}, {"atoms": "Si2–O11", "group": "OH₂", "length_ang": 1.704, "bond_order": 0.6, "charge": -0.74, "hydrogen_bonds_accepted": 0, "angle_from_the_leaving_atom": 125}]}], "net_reaction": {"about": "That bond's reaction with the neutral reagent, between separate molecules in the continuum with no explicit water, each at 1 mol/L but for water, which is pure. Against eight measured equilibria, ωB97M-V's net reactions are 28 kJ/mol (109%) too favourable for the four in which HF replaces a borate's OH, and 6 (47%) off on average for the rest.", "smiles": "F[Si](F)(F)[Si](F)(F)F + O >> F[SiH](F)F + O[Si](F)(F)F", "free_energy_at_25_C_kJ_per_mol": {"ωB97M-V": -155.3, "PBE0-D3(BJ)": -138.2, "r²SCAN-D4": -151.1, "LC-ωPBE-D3(BJ)": -141.4, "CCSD(T)": -155.6, "ωB97M-V in C-PCM": -159.3}, "energy_without_thermal_terms_by_ωB97M-V_kJ_per_mol": -138.2}, "other_saddles_or_held_points": {"about": "These are the structures' own B3LYP-D4 energies, with no thermal terms, above the reactants' complex. None is on the paths above.", "list": [{"between": ["the reactants' complex", "intermediate 4"], "is_a_saddle": true, "energy_kJ_per_mol": 17.6, "changing_bonds_ang": ["Si–O 2.36"]}, {"between": ["the reactants' complex", "a side reaction's product"], "is_a_saddle": true, "energy_kJ_per_mol": 18.2, "changing_bonds_ang": ["Si–O 2.33"]}, {"between": ["intermediate 3", "an intermediate with the bond broken and a new group on the centre"], "is_a_saddle": true, "energy_kJ_per_mol": 30.5, "changing_bonds_ang": ["Si–O 2.48", "O–H 1.07", "O–H 1.44"]}, {"between": ["intermediate 1", "an intermediate with the bond broken and a new group on the centre"], "is_a_saddle": true, "energy_kJ_per_mol": 43.7, "changing_bonds_ang": ["Si–Si 3.39", "O–H 1.04", "O–H 1.49"]}, {"between": ["intermediate 1", "an intermediate with the bond broken and a new group on the centre"], "is_a_saddle": true, "energy_kJ_per_mol": 44.4, "changing_bonds_ang": ["Si–Si 3.38", "O–H 1.44", "O–H 1.06", "O–H 1.35", "O–H 1.10"]}, {"between": ["the products' complex", "an intermediate with the bond broken and a new group on the centre"], "is_a_saddle": true, "energy_kJ_per_mol": 45.1, "changing_bonds_ang": ["Si–H 3.43", "O–H 1.45", "O–H 1.05"]}]}, "starts_in_the_search": 8376, "series": ["SiF₃ bound to a substituted Si, in which what changes is the group that leaves", "SiF₃–SiF₃ with each etchant"], "structures_ang": {"the separate cluster": ["F 0.834 2.094 0.349", "Si 0.911 0.518 0.508", "F 0.963 0.189 2.059", "F 2.277 0.031 -0.137", "Si -0.911 -0.517 -0.508", "F -0.817 -2.096 -0.377", "F -0.982 -0.163 -2.053", "F -2.276 -0.056 0.158"], "the reactants' complex": ["F -1.813 -2.205 -1.696", "Si -1.521 -0.676 -1.261", "F -2.702 0.089 -2.033", "F -0.159 -0.357 -2.033", "Si -1.671 -0.600 1.025", "F -0.573 0.149 1.912", "F -1.954 -2.019 1.720", "F -3.026 0.199 1.387", "O 2.598 -0.234 0.467", "O 1.511 2.154 -0.462", "O -1.125 1.648 -0.447", "O 0.402 -1.865 0.314", "H 3.340 -0.528 -0.086", "H 2.969 -0.162 1.362", "H 1.788 2.869 0.132", "H 1.939 1.341 -0.104", "H -0.162 1.902 -0.466", "H -1.587 2.283 -1.014", "H 1.233 -1.339 0.410", "H 0.511 -2.649 0.873"], "saddle 1": ["F 2.361 1.208 -0.918", "Si 0.920 0.507 -0.647", "F 0.683 -0.191 -2.070", "F 1.384 -0.602 0.426", "Si -0.385 2.198 0.194", "F -0.741 1.829 1.721", "F -1.811 2.495 -0.459", "F 0.355 3.612 0.344", "O 0.184 2.748 -2.323", "O 1.189 -3.068 1.996", "O -1.167 -0.387 -0.242", "O -1.375 -2.098 1.771", "H -0.277 2.333 -3.069", "H 1.071 2.954 -2.659", "H 1.358 -3.930 1.583", "H 1.602 -2.423 1.398", "H -1.598 -0.769 -1.022", "H -1.255 -1.061 0.499", "H -0.496 -2.538 1.875", "H -2.005 -2.816 1.605"], "intermediate 1": ["F 1.360 0.703 -2.027", "Si 0.846 -0.466 -0.930", "F 0.255 -1.387 0.338", "F 2.108 -1.507 -1.270", "Si -0.651 -1.429 -2.486", "F -1.255 -0.408 -3.594", "F -1.996 -2.075 -1.847", "F -0.094 -2.643 -3.407", "O -1.703 0.724 1.865", "O 1.878 0.407 0.338", "O -0.598 0.761 -0.525", "O 0.939 0.825 2.666", "H -2.216 -0.078 2.055", "H -2.296 1.467 2.067", "H 2.314 1.225 0.044", "H 1.511 0.557 1.294", "H -1.045 0.746 0.378", "H -0.486 1.686 -0.801", "H 1.165 0.120 3.294", "H -0.037 0.771 2.546"], "saddle 2": ["F 1.505 0.858 -2.135", "Si 1.197 -0.395 -1.030", "F 0.638 -1.467 0.152", "F 2.527 -1.276 -1.430", "Si -0.507 -1.152 -2.435", "F -0.061 -2.364 -3.425", "F -1.124 -0.086 -3.482", "F -1.813 -1.782 -1.719", "O -1.691 0.287 2.056", "O 1.743 0.618 0.246", "O -1.041 0.866 -0.625", "O 0.823 0.637 2.521", "H -2.019 -0.618 2.189", "H -2.309 0.863 2.537", "H 2.053 1.496 -0.022", "H 1.252 0.611 1.522", "H -1.326 0.711 0.302", "H -0.865 1.817 -0.686", "H 1.196 -0.097 3.042", "H -0.178 0.473 2.424"], "intermediate 2": ["F 0.423 -1.050 2.839", "Si 1.102 0.019 1.692", "F 2.263 0.458 2.751", "F 1.681 1.166 0.563", "Si -1.001 1.049 1.665", "F -2.170 0.049 1.159", "F -1.179 2.336 0.720", "F -1.520 1.543 3.104", "O -2.033 -1.514 -1.337", "O 0.745 1.502 -2.023", "O 1.455 -1.222 0.623", "O 0.441 -1.024 -1.795", "H -2.280 -1.012 -0.540", "H -2.633 -1.202 -2.033", "H 1.413 1.784 -2.669", "H 0.545 -0.018 -1.989", "H 1.263 -2.112 0.961", "H 1.160 1.624 -1.145", "H -0.561 -1.212 -1.649", "H 0.886 -1.163 -0.898"], "saddle 3": ["F -2.206 2.450 -2.165", "Si -1.532 1.854 -0.831", "F -2.290 2.700 0.288", "F -0.025 2.353 -1.010", "Si 0.067 1.025 1.892", "F 0.001 -0.511 2.611", "F 0.213 1.892 3.310", "F 1.733 0.962 1.546", "O -0.975 -1.857 0.418", "O 2.253 0.135 -1.028", "O -1.840 0.296 -0.957", "O 1.023 -2.016 -1.199", "H -1.596 -2.603 0.436", "H -0.708 -1.685 1.344", "H 2.170 0.467 -0.108", "H 1.629 -2.740 -0.958", "H -1.532 -0.427 -0.356", "H 1.817 0.807 -1.579", "H 0.247 -2.015 -0.532", "H 1.551 -1.088 -1.123"], "intermediate 3": ["F 1.626 2.397 0.889", "Si 0.060 2.612 0.742", "F -0.164 4.185 0.656", "F -0.610 2.191 2.119", "Si 2.028 -1.425 1.309", "F 2.441 -0.724 -0.194", "F 0.665 -0.433 1.543", "F 1.128 -2.706 0.590", "O -2.033 -0.869 0.991", "O -0.591 1.917 -0.522", "O 0.442 -0.071 -1.889", "O -0.929 -2.050 -0.943", "H -1.188 -0.599 1.405", "H -1.489 -1.571 -0.200", "H 0.624 0.072 -2.832", "H -0.190 1.169 -1.057", "H -2.468 -0.038 0.737", "H 1.302 -0.266 -1.453", "H -0.193 -2.491 -0.440", "H -0.462 -1.300 -1.451"], "saddle 4": ["F 3.423 0.546 -1.585", "Si 2.060 -0.034 -1.025", "F 0.906 0.887 -1.605", "F 1.892 -1.485 -1.630", "Si -0.856 2.074 1.128", "F 0.771 2.083 1.512", "F -0.863 3.272 0.004", "F -1.430 2.899 2.427", "O -1.763 -0.738 0.402", "O 0.171 -2.192 1.481", "O 2.022 -0.135 0.569", "O -1.488 -0.956 -2.230", "H -1.459 0.383 0.683", "H -1.669 -0.826 -0.595", "H 0.939 -1.598 1.383", "H -1.058 -1.327 0.818", "H 0.067 -2.320 2.437", "H -2.337 -1.024 -2.696", "H -1.074 -0.151 -2.583", "H 1.748 0.640 1.106"], "the products' complex": ["F -0.632 2.463 0.234", "Si -0.015 1.011 0.661", "F -1.601 0.516 1.142", "F 1.520 1.510 0.136", "Si -2.730 -1.715 1.817", "F -3.451 -3.089 2.212", "F -2.193 -1.993 0.337", "F -1.484 -1.634 2.805", "O 2.834 1.533 -2.236", "O -0.001 -0.204 -0.506", "O 1.555 -0.613 -2.442", "O 0.579 0.793 2.191", "H 2.419 1.775 -1.380", "H 2.143 0.259 -2.456", "H 2.556 2.216 -2.868", "H -0.783 -0.779 -0.523", "H 0.912 -0.491 -1.629", "H 2.137 -1.372 -2.259", "H -3.698 -0.644 1.936", "H -0.068 0.457 2.828"], "intermediate 4": ["F -0.792 -0.425 2.413", "Si -1.006 -1.336 1.014", "F -0.379 -2.671 1.703", "F -1.269 -2.145 -0.454", "Si -3.319 -0.995 1.068", "F -3.836 -0.073 -0.146", "F -3.922 -0.293 2.382", "F -4.172 -2.352 0.926", "O 1.481 1.602 1.004", "O 1.007 -0.349 -2.110", "O 0.110 -0.327 0.216", "O 2.690 1.742 -1.472", "H 2.014 1.740 0.182", "H 2.121 1.383 1.701", "H 1.630 0.416 -2.031", "H 0.361 -0.096 -2.789", "H 0.650 0.464 0.655", "H 0.407 -0.410 -0.791", "H 3.639 1.543 -1.525", "H 2.584 2.583 -1.946"]}, "run_times": ["search by a learned potential (OrbMol-v2) plus a model of solvation, 2 runs (12 to 20 atoms): 287 to 1,029 s each on 16 vCPUs (AMD EPYC).", "convergence of saddles, with the descents to their ends, by B3LYP-D4 in C-PCM water, in PySCF, 10 runs (20 atoms): 257 to 1,889 s each on 8 vCPUs (AMD EPYC, Intel Xeon).", "relaxation of the lowest candidates by B3LYP-D4 in C-PCM water, in PySCF, 7 runs (20 atoms): 198 to 717 s each on 8 vCPUs (AMD EPYC, Intel Xeon).", "vibrations by B3LYP-D4 in C-PCM water, in PySCF, 10 runs (20 atoms): 412 to 657 s each on 16 vCPUs (AMD EPYC, Intel Xeon).", "def2-TZVPD single points in PySCF, in four functionals in SMD water, and in ωB97M-V also in C-PCM and a vacuum, 20 runs (3 to 20 atoms): 18 to 811 s each on 4 vCPUs (AMD EPYC, Intel Xeon).", "search by a learned potential (OrbMol-v2) plus a model of solvation, 4 runs (3 to 8 atoms): 10 to 93 s each on 4 vCPUs (AMD EPYC).", "relaxation of the lowest candidates by B3LYP-D4 in C-PCM water, in PySCF, 5 runs (3 to 12 atoms): 16 to 133 s each on 4 vCPUs (AMD EPYC).", "vibrations by B3LYP-D4 in C-PCM water, in PySCF, 5 runs (3 to 12 atoms): 7 to 235 s each on 4 vCPUs (AMD EPYC, Intel Xeon)."]}